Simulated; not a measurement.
{"series": "Cl atoms in place of O in amorphous In–Ga–Zn oxide (In:Ga:Zn = 5:1:6)", "what_changes": "the site, named by the metals about the O that was taken out", "about": "These values are gathered from the members' own records, and the series may have further members that aren't given here. A pair of members is compared in the methods that have both. The methods disagree on it if two put it in opposite orders, each by more than any stated margin, and it's otherwise too close to tell if one is within that margin. Signs are counted likewise. A percentage is null where the mean size is within the margin. Agreement between methods doesn't show that they're right.", "quantities": [{"quantity": "the formation energy at charge +1, in eV", "methods_and_checks": ["Plane-wave PAW DFT in our DFT code, in periodic amorphous cells of about 72 metal atoms that a learned potential quenched and r²SCAN relaxed. r²SCAN found the structures, and the hybrids are single points there. DD-PBE0 has 1/ε∞ of exact exchange, and HISS is a double range-separated hybrid. Each site is an O that was chosen at random, apart from its cell's others. \"HSE06, relaxed\" is no single point, but has each structure converged again in HSE06. At each charge DFT relaxed starting structures about the site. Where a first round of those gave a form of the wanted sort, with an even number of electrons, a learned potential proposed more. The lowest form of that sort was taken, which needn't be the lowest in the cell. Where hops were searched, it then settled, step by step, into any lower minimum that it reaches with its charge kept, either over less than 0.2 eV or, if that minimum is no hop away, by a way no higher than its lowest hop. The film wasn't annealed about it. At +1 it's the ion Cl⁻ at the chosen O's site, or within 2.5 Å of it. At −1, r²SCAN searched for a form that traps two further electrons on metals, of which one lies within 4.2 Å of that site or of the ion. Where there is none, or the level (+1/−1) lies over the conduction edge, it's a shallow donor as far as this search shows, and any such trap is at most metastable. Its starts had the ion at or beside its site, so that form and level are for an ion that has had no time to diffuse away. Parting into a neutral vacancy and a distant ion is often lower, and is estimated apart, where both were calculated. That adds the vacancy's formation energy to that of the added ion that is its cell's lowest in r²SCAN, with no interaction or barrier. Charge 0 wasn't searched, since all three traps of one electron that we tested gave it to the band in a larger cell. A formation energy has the Fermi level at the same method's conduction edge, counts Cl from ½Cl₂ and O from ½O₂ at rest, and has Kumagai and Oba's correction for a charge's images. A level (q/q′) is the Fermi level at which those charges' lowest forms tie. Unless they say otherwise, levels are counted from the same method's conduction edge in the perfect cell, with its atoms at rest, so a positive one is in the band. The valence edge is that cell's highest filled level, and a level under it means that the holes would rather be in the band. Two charges' forms may lie at different places, and what is calculated from both then includes the energy of that move. A site that has no such form, as one that traps nothing, has no value. At 30 sites of ten such defects in three compositions, r²SCAN's search was repeated with up to twice the starts and other random shakes. Of their 55 forms, 51 kept their energy within 0.05 eV. The other four differed by 0.3 to 0.5 eV (20 to 35% of r²SCAN's mean gap), two each way, so a search can miss a lower form. The two that fell were among the five traps beside F or Cl, so the level (+1/−1) may well be too high, there by 0.15 eV. In cells four times as large, relaxed again in r²SCAN at the lower cutoff and with no new search, 55 formation energies moved by 0.13 eV, and 39 levels by 0.12 (root mean squares; both about 9% of that gap). Those of charged added O, of two holes and of two trapped electrons moved by up to 0.5. At the same structures, 16 r²SCAN levels differed in VASP by 0.04 eV, and 47 formation energies by 0.08 (root mean squares; 3 and 6% of that gap). At 15 sites this defect's formation energy at +1 was higher there, by 0.13 eV (9%) on average, for a reason that we haven't traced. From each method's conduction edge, 27 two-electron levels of added O, and of N, F or Cl in an O's place, lay on average 0.60 eV higher in r²SCAN than in the RPA with G₀W₀'s edge, and 0.42 higher in HSE06 (20 and 14% of G₀W₀'s gap). DD-PBE0's and HISS's differed from the RPA's by 2 and 4% of it (root mean squares). No energy or level of this defect in an amorphous film was compared with a measurement, so those and their trends with composition are unchecked. In crystals, the enthalpies of making ZnCl₂, GaCl₃ and InCl₃ from their metals' oxides and Cl₂, with O₂ given off, were compared with measured ones, at 298 K and with r²SCAN's harmonic modes. HSE06's were 0.06 eV off for each Cl (a root mean square; 25% of these small enthalpies), within our bar of 0.2 eV, r²SCAN's 28%, DD-PBE0's 24% and HISS's 9%. HSE06's changes between metals were off by 12% of the measured changes, within our bar of 50%. None has dispersion, which would lower these open crystals, so errors may cancel there. HSE06's gap of amorphous InGaZnO₄ is 21% under measured ones, and DD-PBE0's and HISS's are 8 to 9% over."], "members": [{"member": "cell 1, site 137 (InZn3)", "note": "Its own metals are InZn2. r²SCAN found no trap for further electrons at it. A form of it settled lower while its hops were searched.", "r²SCAN": 0.86, "HSE06": 1.19, "DD-PBE0": 1.5, "HISS": 1.6, "HSE06, relaxed": 1.25}, {"member": "cell 2, site 145 (In3)", "note": "Its own metals are In5. r²SCAN found no trap for further electrons at it. A form of it settled lower while its hops were searched.", "r²SCAN": 0.59, "HSE06": 0.86, "HISS": 1.24, "HSE06, relaxed": 0.92}, {"member": "cell 3, site 73 (GaZn3)", "note": "Its own metals are Zn3. A form of it settled lower while its hops were searched.", "r²SCAN": 0.22, "HSE06": 0.64, "DD-PBE0": 0.95, "HISS": 1.11, "HSE06, relaxed": 0.67}, {"member": "cell 4, site 151 (In2Ga)", "note": "Its own metals are InGa. A form of it settled lower while its hops were searched.", "r²SCAN": 1.08, "HSE06": 1.41, "DD-PBE0": 1.73, "HISS": 1.94, "HSE06, relaxed": 1.43}, {"member": "cell 5, site 76 (Zn4)", "r²SCAN": 1.46, "HSE06": 1.78, "DD-PBE0": 2.1, "HISS": 2.22, "HSE06, relaxed": 1.81}, {"member": "cell 6, site 130 (InZn2)", "note": "A form of it settled lower while its hops were searched."}, {"member": "cell 7, site 121 (In2Ga)", "note": "Its defect led to a lower form of the cell.", "r²SCAN": 1.14, "HSE06": 1.39, "DD-PBE0": 1.71, "HISS": 1.81, "HSE06, relaxed": 1.43}]}, {"quantity": "the Fermi level at which the ion at charge +1 would take two electrons and part into a neutral vacancy and a distant ion, from the conduction edge, in eV", "methods_and_checks": ["Plane-wave PAW DFT in our DFT code, in periodic amorphous cells of about 72 metal atoms that a learned potential quenched and r²SCAN relaxed. r²SCAN found the structures, and the hybrids are single points there. DD-PBE0 has 1/ε∞ of exact exchange, and HISS is a double range-separated hybrid. Each site is an O that was chosen at random, apart from its cell's others. \"HSE06, relaxed\" is no single point, but has each structure converged again in HSE06. At each charge DFT relaxed starting structures about the site. Where a first round of those gave a form of the wanted sort, with an even number of electrons, a learned potential proposed more. The lowest form of that sort was taken, which needn't be the lowest in the cell. Where hops were searched, it then settled, step by step, into any lower minimum that it reaches with its charge kept, either over less than 0.2 eV or, if that minimum is no hop away, by a way no higher than its lowest hop. The film wasn't annealed about it. At +1 it's the ion Cl⁻ at the chosen O's site, or within 2.5 Å of it. At −1, r²SCAN searched for a form that traps two further electrons on metals, of which one lies within 4.2 Å of that site or of the ion. Where there is none, or the level (+1/−1) lies over the conduction edge, it's a shallow donor as far as this search shows, and any such trap is at most metastable. Its starts had the ion at or beside its site, so that form and level are for an ion that has had no time to diffuse away. Parting into a neutral vacancy and a distant ion is often lower, and is estimated apart, where both were calculated. That adds the vacancy's formation energy to that of the added ion that is its cell's lowest in r²SCAN, with no interaction or barrier. Charge 0 wasn't searched, since all three traps of one electron that we tested gave it to the band in a larger cell. A formation energy has the Fermi level at the same method's conduction edge, counts Cl from ½Cl₂ and O from ½O₂ at rest, and has Kumagai and Oba's correction for a charge's images. A level (q/q′) is the Fermi level at which those charges' lowest forms tie. Unless they say otherwise, levels are counted from the same method's conduction edge in the perfect cell, with its atoms at rest, so a positive one is in the band. The valence edge is that cell's highest filled level, and a level under it means that the holes would rather be in the band. Two charges' forms may lie at different places, and what is calculated from both then includes the energy of that move. A site that has no such form, as one that traps nothing, has no value. At 30 sites of ten such defects in three compositions, r²SCAN's search was repeated with up to twice the starts and other random shakes. Of their 55 forms, 51 kept their energy within 0.05 eV. The other four differed by 0.3 to 0.5 eV (20 to 35% of r²SCAN's mean gap), two each way, so a search can miss a lower form. The two that fell were among the five traps beside F or Cl, so the level (+1/−1) may well be too high, there by 0.15 eV. In cells four times as large, relaxed again in r²SCAN at the lower cutoff and with no new search, 55 formation energies moved by 0.13 eV, and 39 levels by 0.12 (root mean squares; both about 9% of that gap). Those of charged added O, of two holes and of two trapped electrons moved by up to 0.5. At the same structures, 16 r²SCAN levels differed in VASP by 0.04 eV, and 47 formation energies by 0.08 (root mean squares; 3 and 6% of that gap). At 15 sites this defect's formation energy at +1 was higher there, by 0.13 eV (9%) on average, for a reason that we haven't traced. From each method's conduction edge, 27 two-electron levels of added O, and of N, F or Cl in an O's place, lay on average 0.60 eV higher in r²SCAN than in the RPA with G₀W₀'s edge, and 0.42 higher in HSE06 (20 and 14% of G₀W₀'s gap). DD-PBE0's and HISS's differed from the RPA's by 2 and 4% of it (root mean squares). No energy or level of this defect in an amorphous film was compared with a measurement, so those and their trends with composition are unchecked. In crystals, the enthalpies of making ZnCl₂, GaCl₃ and InCl₃ from their metals' oxides and Cl₂, with O₂ given off, were compared with measured ones, at 298 K and with r²SCAN's harmonic modes. HSE06's were 0.06 eV off for each Cl (a root mean square; 25% of these small enthalpies), within our bar of 0.2 eV, r²SCAN's 28%, DD-PBE0's 24% and HISS's 9%. HSE06's changes between metals were off by 12% of the measured changes, within our bar of 50%. None has dispersion, which would lower these open crystals, so errors may cancel there. HSE06's gap of amorphous InGaZnO₄ is 21% under measured ones, and DD-PBE0's and HISS's are 8 to 9% over."], "members": [{"member": "cell 1, site 137 (InZn3)", "note": "A form of it settled lower while its hops were searched. The bare vacancy is shallow in r²SCAN.", "r²SCAN": 1.28, "HSE06": 1.06, "DD-PBE0": 0.75, "HISS": 0.77, "HSE06, relaxed": 1.01}, {"member": "cell 2, site 145 (In3)", "note": "A form of it settled lower while its hops were searched.", "r²SCAN": 0.67, "HSE06": 0.45, "DD-PBE0": 0.13, "HISS": 0.1, "HSE06, relaxed": 0.4}, {"member": "cell 4, site 151 (In2Ga)", "note": "A form of it settled lower while its hops were searched.", "r²SCAN": 0.53, "HSE06": 0.31, "DD-PBE0": -0.02, "HISS": -0.04, "HSE06, relaxed": 0.28}, {"member": "cell 5, site 76 (Zn4)", "r²SCAN": 0.73, "HSE06": 0.51, "DD-PBE0": 0.18, "HISS": 0.17, "HSE06, relaxed": 0.48}, {"member": "cell 6, site 130 (InZn2)", "note": "A form of it settled lower while its hops were searched.", "r²SCAN": 1.15, "HSE06": 1.01, "DD-PBE0": 0.69, "HSE06, relaxed": 0.97}, {"member": "cell 7, site 121 (In2Ga)", "note": "Its defect led to a lower form of the cell. The bare vacancy is shallow in r²SCAN.", "r²SCAN": 0.82, "HSE06": 0.7, "DD-PBE0": 0.39, "HISS": 0.54, "HSE06, relaxed": 0.66}]}, {"quantity": "the energy of filling the same site's vacancy from ½Cl₂, from charge 0 to +1, with electrons at the conduction edge, in eV", "methods_and_checks": ["Plane-wave PAW DFT in our DFT code, in periodic amorphous cells of about 72 metal atoms that a learned potential quenched and r²SCAN relaxed. r²SCAN found the structures, and the hybrids are single points there. DD-PBE0 has 1/ε∞ of exact exchange, and HISS is a double range-separated hybrid. Each site is an O that was chosen at random, apart from its cell's others. \"HSE06, relaxed\" is no single point, but has each structure converged again in HSE06. At each charge DFT relaxed starting structures about the site. Where a first round of those gave a form of the wanted sort, with an even number of electrons, a learned potential proposed more. The lowest form of that sort was taken, which needn't be the lowest in the cell. Where hops were searched, it then settled, step by step, into any lower minimum that it reaches with its charge kept, either over less than 0.2 eV or, if that minimum is no hop away, by a way no higher than its lowest hop. The film wasn't annealed about it. At +1 it's the ion Cl⁻ at the chosen O's site, or within 2.5 Å of it. At −1, r²SCAN searched for a form that traps two further electrons on metals, of which one lies within 4.2 Å of that site or of the ion. Where there is none, or the level (+1/−1) lies over the conduction edge, it's a shallow donor as far as this search shows, and any such trap is at most metastable. Its starts had the ion at or beside its site, so that form and level are for an ion that has had no time to diffuse away. Parting into a neutral vacancy and a distant ion is often lower, and is estimated apart, where both were calculated. That adds the vacancy's formation energy to that of the added ion that is its cell's lowest in r²SCAN, with no interaction or barrier. Charge 0 wasn't searched, since all three traps of one electron that we tested gave it to the band in a larger cell. A formation energy has the Fermi level at the same method's conduction edge, counts Cl from ½Cl₂ and O from ½O₂ at rest, and has Kumagai and Oba's correction for a charge's images. A level (q/q′) is the Fermi level at which those charges' lowest forms tie. Unless they say otherwise, levels are counted from the same method's conduction edge in the perfect cell, with its atoms at rest, so a positive one is in the band. The valence edge is that cell's highest filled level, and a level under it means that the holes would rather be in the band. Two charges' forms may lie at different places, and what is calculated from both then includes the energy of that move. A site that has no such form, as one that traps nothing, has no value. At 30 sites of ten such defects in three compositions, r²SCAN's search was repeated with up to twice the starts and other random shakes. Of their 55 forms, 51 kept their energy within 0.05 eV. The other four differed by 0.3 to 0.5 eV (20 to 35% of r²SCAN's mean gap), two each way, so a search can miss a lower form. The two that fell were among the five traps beside F or Cl, so the level (+1/−1) may well be too high, there by 0.15 eV. In cells four times as large, relaxed again in r²SCAN at the lower cutoff and with no new search, 55 formation energies moved by 0.13 eV, and 39 levels by 0.12 (root mean squares; both about 9% of that gap). Those of charged added O, of two holes and of two trapped electrons moved by up to 0.5. At the same structures, 16 r²SCAN levels differed in VASP by 0.04 eV, and 47 formation energies by 0.08 (root mean squares; 3 and 6% of that gap). At 15 sites this defect's formation energy at +1 was higher there, by 0.13 eV (9%) on average, for a reason that we haven't traced. From each method's conduction edge, 27 two-electron levels of added O, and of N, F or Cl in an O's place, lay on average 0.60 eV higher in r²SCAN than in the RPA with G₀W₀'s edge, and 0.42 higher in HSE06 (20 and 14% of G₀W₀'s gap). DD-PBE0's and HISS's differed from the RPA's by 2 and 4% of it (root mean squares). No energy or level of this defect in an amorphous film was compared with a measurement, so those and their trends with composition are unchecked. In crystals, the enthalpies of making ZnCl₂, GaCl₃ and InCl₃ from their metals' oxides and Cl₂, with O₂ given off, were compared with measured ones, at 298 K and with r²SCAN's harmonic modes. HSE06's were 0.06 eV off for each Cl (a root mean square; 25% of these small enthalpies), within our bar of 0.2 eV, r²SCAN's 28%, DD-PBE0's 24% and HISS's 9%. HSE06's changes between metals were off by 12% of the measured changes, within our bar of 50%. None has dispersion, which would lower these open crystals, so errors may cancel there. HSE06's gap of amorphous InGaZnO₄ is 21% under measured ones, and DD-PBE0's and HISS's are 8 to 9% over."], "members": [{"member": "cell 1, site 137 (InZn3)", "note": "The bare vacancy is shallow in r²SCAN.", "r²SCAN": -2.71, "HSE06": -2.18, "DD-PBE0": -1.9, "HISS": -2.19, "HSE06, relaxed": -2.11}, {"member": "cell 2, site 145 (In3)", "r²SCAN": -2.43, "HSE06": -1.75, "DD-PBE0": -1.46, "HISS": -1.54, "HSE06, relaxed": -1.69}, {"member": "cell 4, site 151 (In2Ga)", "r²SCAN": -1.72, "HSE06": -1.2, "DD-PBE0": -0.9, "HISS": -1.12}, {"member": "cell 5, site 76 (Zn4)", "r²SCAN": -2.05, "HSE06": -1.61, "DD-PBE0": -1.32, "HISS": -1.71, "HSE06, relaxed": -1.57}, {"member": "cell 6, site 130 (InZn2)", "r²SCAN": -2.7, "HSE06": -2.27, "DD-PBE0": -1.97, "HISS": -2.28, "HSE06, relaxed": -2.22}, {"member": "cell 7, site 121 (In2Ga)", "note": "Its defect led to a lower form of the cell. The bare vacancy is shallow in r²SCAN.", "r²SCAN": -2.44, "HSE06": -2.07, "DD-PBE0": -1.8, "HISS": -2.31, "HSE06, relaxed": -2.0}]}, {"quantity": "the energy of filling the same site's vacancy from ½Cl₂, from charge +2 to +1, with electrons at the conduction edge, in eV", "methods_and_checks": ["Plane-wave PAW DFT in our DFT code, in periodic amorphous cells of about 72 metal atoms that a learned potential quenched and r²SCAN relaxed. r²SCAN found the structures, and the hybrids are single points there. DD-PBE0 has 1/ε∞ of exact exchange, and HISS is a double range-separated hybrid. Each site is an O that was chosen at random, apart from its cell's others. \"HSE06, relaxed\" is no single point, but has each structure converged again in HSE06. At each charge DFT relaxed starting structures about the site. Where a first round of those gave a form of the wanted sort, with an even number of electrons, a learned potential proposed more. The lowest form of that sort was taken, which needn't be the lowest in the cell. Where hops were searched, it then settled, step by step, into any lower minimum that it reaches with its charge kept, either over less than 0.2 eV or, if that minimum is no hop away, by a way no higher than its lowest hop. The film wasn't annealed about it. At +1 it's the ion Cl⁻ at the chosen O's site, or within 2.5 Å of it. At −1, r²SCAN searched for a form that traps two further electrons on metals, of which one lies within 4.2 Å of that site or of the ion. Where there is none, or the level (+1/−1) lies over the conduction edge, it's a shallow donor as far as this search shows, and any such trap is at most metastable. Its starts had the ion at or beside its site, so that form and level are for an ion that has had no time to diffuse away. Parting into a neutral vacancy and a distant ion is often lower, and is estimated apart, where both were calculated. That adds the vacancy's formation energy to that of the added ion that is its cell's lowest in r²SCAN, with no interaction or barrier. Charge 0 wasn't searched, since all three traps of one electron that we tested gave it to the band in a larger cell. A formation energy has the Fermi level at the same method's conduction edge, counts Cl from ½Cl₂ and O from ½O₂ at rest, and has Kumagai and Oba's correction for a charge's images. A level (q/q′) is the Fermi level at which those charges' lowest forms tie. Unless they say otherwise, levels are counted from the same method's conduction edge in the perfect cell, with its atoms at rest, so a positive one is in the band. The valence edge is that cell's highest filled level, and a level under it means that the holes would rather be in the band. Two charges' forms may lie at different places, and what is calculated from both then includes the energy of that move. A site that has no such form, as one that traps nothing, has no value. At 30 sites of ten such defects in three compositions, r²SCAN's search was repeated with up to twice the starts and other random shakes. Of their 55 forms, 51 kept their energy within 0.05 eV. The other four differed by 0.3 to 0.5 eV (20 to 35% of r²SCAN's mean gap), two each way, so a search can miss a lower form. The two that fell were among the five traps beside F or Cl, so the level (+1/−1) may well be too high, there by 0.15 eV. In cells four times as large, relaxed again in r²SCAN at the lower cutoff and with no new search, 55 formation energies moved by 0.13 eV, and 39 levels by 0.12 (root mean squares; both about 9% of that gap). Those of charged added O, of two holes and of two trapped electrons moved by up to 0.5. At the same structures, 16 r²SCAN levels differed in VASP by 0.04 eV, and 47 formation energies by 0.08 (root mean squares; 3 and 6% of that gap). At 15 sites this defect's formation energy at +1 was higher there, by 0.13 eV (9%) on average, for a reason that we haven't traced. From each method's conduction edge, 27 two-electron levels of added O, and of N, F or Cl in an O's place, lay on average 0.60 eV higher in r²SCAN than in the RPA with G₀W₀'s edge, and 0.42 higher in HSE06 (20 and 14% of G₀W₀'s gap). DD-PBE0's and HISS's differed from the RPA's by 2 and 4% of it (root mean squares). No energy or level of this defect in an amorphous film was compared with a measurement, so those and their trends with composition are unchecked. In crystals, the enthalpies of making ZnCl₂, GaCl₃ and InCl₃ from their metals' oxides and Cl₂, with O₂ given off, were compared with measured ones, at 298 K and with r²SCAN's harmonic modes. HSE06's were 0.06 eV off for each Cl (a root mean square; 25% of these small enthalpies), within our bar of 0.2 eV, r²SCAN's 28%, DD-PBE0's 24% and HISS's 9%. HSE06's changes between metals were off by 12% of the measured changes, within our bar of 50%. None has dispersion, which would lower these open crystals, so errors may cancel there. HSE06's gap of amorphous InGaZnO₄ is 21% under measured ones, and DD-PBE0's and HISS's are 8 to 9% over."], "members": [{"member": "cell 1, site 137 (InZn3)", "r²SCAN": -1.63, "HSE06": -1.54, "DD-PBE0": -1.9, "HISS": -2.27, "HSE06, relaxed": -1.55}, {"member": "cell 2, site 145 (In3)", "r²SCAN": -1.67, "DD-PBE0": -1.75, "HISS": -1.75, "HSE06, relaxed": -1.43}, {"member": "cell 4, site 151 (In2Ga)", "r²SCAN": -1.93, "HSE06": -1.92, "DD-PBE0": -2.28, "HISS": -2.59, "HSE06, relaxed": -1.96}, {"member": "cell 5, site 76 (Zn4)", "r²SCAN": -1.75, "HSE06": -1.79, "DD-PBE0": -2.17, "HISS": -2.75, "HSE06, relaxed": -1.82}, {"member": "cell 6, site 130 (InZn2)", "r²SCAN": -2.02, "HSE06": -1.94, "DD-PBE0": -2.3, "HISS": -2.56, "HSE06, relaxed": -2.0}, {"member": "cell 7, site 121 (In2Ga)", "note": "Its defect led to a lower form of the cell.", "HSE06": -1.1, "DD-PBE0": -1.46, "HISS": -1.78, "HSE06, relaxed": -1.14}]}, {"quantity": "the level (+1/−1) from the conduction edge, in eV", "methods_and_checks": ["Plane-wave PAW DFT in our DFT code, in periodic amorphous cells of about 72 metal atoms that a learned potential quenched and r²SCAN relaxed. r²SCAN found the structures, and the hybrids are single points there. DD-PBE0 has 1/ε∞ of exact exchange, and HISS is a double range-separated hybrid. Each site is an O that was chosen at random, apart from its cell's others. \"HSE06, relaxed\" is no single point, but has each structure converged again in HSE06. At each charge DFT relaxed starting structures about the site. Where a first round of those gave a form of the wanted sort, with an even number of electrons, a learned potential proposed more. The lowest form of that sort was taken, which needn't be the lowest in the cell. Where hops were searched, it then settled, step by step, into any lower minimum that it reaches with its charge kept, either over less than 0.2 eV or, if that minimum is no hop away, by a way no higher than its lowest hop. The film wasn't annealed about it. At +1 it's the ion Cl⁻ at the chosen O's site, or within 2.5 Å of it. At −1, r²SCAN searched for a form that traps two further electrons on metals, of which one lies within 4.2 Å of that site or of the ion. Where there is none, or the level (+1/−1) lies over the conduction edge, it's a shallow donor as far as this search shows, and any such trap is at most metastable. Its starts had the ion at or beside its site, so that form and level are for an ion that has had no time to diffuse away. Parting into a neutral vacancy and a distant ion is often lower, and is estimated apart, where both were calculated. That adds the vacancy's formation energy to that of the added ion that is its cell's lowest in r²SCAN, with no interaction or barrier. Charge 0 wasn't searched, since all three traps of one electron that we tested gave it to the band in a larger cell. A formation energy has the Fermi level at the same method's conduction edge, counts Cl from ½Cl₂ and O from ½O₂ at rest, and has Kumagai and Oba's correction for a charge's images. A level (q/q′) is the Fermi level at which those charges' lowest forms tie. Unless they say otherwise, levels are counted from the same method's conduction edge in the perfect cell, with its atoms at rest, so a positive one is in the band. The valence edge is that cell's highest filled level, and a level under it means that the holes would rather be in the band. Two charges' forms may lie at different places, and what is calculated from both then includes the energy of that move. A site that has no such form, as one that traps nothing, has no value. At 30 sites of ten such defects in three compositions, r²SCAN's search was repeated with up to twice the starts and other random shakes. Of their 55 forms, 51 kept their energy within 0.05 eV. The other four differed by 0.3 to 0.5 eV (20 to 35% of r²SCAN's mean gap), two each way, so a search can miss a lower form. The two that fell were among the five traps beside F or Cl, so the level (+1/−1) may well be too high, there by 0.15 eV. In cells four times as large, relaxed again in r²SCAN at the lower cutoff and with no new search, 55 formation energies moved by 0.13 eV, and 39 levels by 0.12 (root mean squares; both about 9% of that gap). Those of charged added O, of two holes and of two trapped electrons moved by up to 0.5. At the same structures, 16 r²SCAN levels differed in VASP by 0.04 eV, and 47 formation energies by 0.08 (root mean squares; 3 and 6% of that gap). At 15 sites this defect's formation energy at +1 was higher there, by 0.13 eV (9%) on average, for a reason that we haven't traced. From each method's conduction edge, 27 two-electron levels of added O, and of N, F or Cl in an O's place, lay on average 0.60 eV higher in r²SCAN than in the RPA with G₀W₀'s edge, and 0.42 higher in HSE06 (20 and 14% of G₀W₀'s gap). DD-PBE0's and HISS's differed from the RPA's by 2 and 4% of it (root mean squares). No energy or level of this defect in an amorphous film was compared with a measurement, so those and their trends with composition are unchecked. In crystals, the enthalpies of making ZnCl₂, GaCl₃ and InCl₃ from their metals' oxides and Cl₂, with O₂ given off, were compared with measured ones, at 298 K and with r²SCAN's harmonic modes. HSE06's were 0.06 eV off for each Cl (a root mean square; 25% of these small enthalpies), within our bar of 0.2 eV, r²SCAN's 28%, DD-PBE0's 24% and HISS's 9%. HSE06's changes between metals were off by 12% of the measured changes, within our bar of 50%. None has dispersion, which would lower these open crystals, so errors may cancel there. HSE06's gap of amorphous InGaZnO₄ is 21% under measured ones, and DD-PBE0's and HISS's are 8 to 9% over."], "members": [{"member": "cell 1, site 137 (InZn3)", "note": "r²SCAN found no trap at it."}, {"member": "cell 2, site 145 (In3)", "note": "r²SCAN found no trap at it."}, {"member": "cell 3, site 73 (GaZn3)", "note": "A form of it settled lower while its hops were searched. One of its forms is shallow in r²SCAN.", "HSE06": 1.07, "DD-PBE0": 0.75, "HISS": 0.86, "HSE06, relaxed": 1.03}, {"member": "cell 4, site 151 (In2Ga)", "note": "Its charges' forms lie 3.2 Å apart. A form of it settled lower while its hops were searched.", "r²SCAN": 1.01, "HSE06": 0.84, "DD-PBE0": 0.51, "HISS": 0.51, "HSE06, relaxed": 0.81}, {"member": "cell 5, site 76 (Zn4)", "note": "One of its forms is shallow in r²SCAN.", "DD-PBE0": 0.25, "HISS": 0.25, "HSE06, relaxed": 0.52}, {"member": "cell 6, site 130 (InZn2)", "note": "Its charges' forms lie 2.8 Å apart. A form of it settled lower while its hops were searched. One of its forms is shallow in r²SCAN.", "HSE06": 1.24, "DD-PBE0": 0.92, "HISS": 0.99, "HSE06, relaxed": 1.19}, {"member": "cell 7, site 121 (In2Ga)", "note": "Its defect led to a lower form of the cell. One of its forms is shallow in r²SCAN.", "HISS": 1.0}]}, {"quantity": "the barrier of the lowest hop found at charge +1 (Cl moves to another place), in eV", "methods_and_checks": ["Plane-wave PAW DFT in our DFT code, in periodic amorphous cells of about 72 metal atoms that a learned potential quenched and r²SCAN relaxed. r²SCAN found the structures, and the hybrids are single points there. DD-PBE0 has 1/ε∞ of exact exchange, and HISS is a double range-separated hybrid. Each site is an O that was chosen at random, apart from its cell's others. \"HSE06, relaxed\" is no single point, but has each structure converged again in HSE06. At each charge DFT relaxed starting structures about the site. Where a first round of those gave a form of the wanted sort, with an even number of electrons, a learned potential proposed more. The lowest form of that sort was taken, which needn't be the lowest in the cell. Where hops were searched, it then settled, step by step, into any lower minimum that it reaches with its charge kept, either over less than 0.2 eV or, if that minimum is no hop away, by a way no higher than its lowest hop. The film wasn't annealed about it. At +1 it's the ion Cl⁻ at the chosen O's site, or within 2.5 Å of it. At −1, r²SCAN searched for a form that traps two further electrons on metals, of which one lies within 4.2 Å of that site or of the ion. Where there is none, or the level (+1/−1) lies over the conduction edge, it's a shallow donor as far as this search shows, and any such trap is at most metastable. Its starts had the ion at or beside its site, so that form and level are for an ion that has had no time to diffuse away. Parting into a neutral vacancy and a distant ion is often lower, and is estimated apart, where both were calculated. That adds the vacancy's formation energy to that of the added ion that is its cell's lowest in r²SCAN, with no interaction or barrier. Charge 0 wasn't searched, since all three traps of one electron that we tested gave it to the band in a larger cell. A hop moves the defect by over 1.5 Å, or changes which anions are bonded to each other. It keeps its charge all the way, and in r²SCAN has a barrier back of at least 0.15 eV. Ways on which the charge leaves for a band weren't aimed at, and don't count. A move of under 2.5 Å counts only if the ion both loses a metal and gains one. Changing places with an O was hardly searched. A hop may only cross the void that it's in, and leaving that can take several times as much, so the lowest doesn't show how mobile it is. Its hops were aimed at places between the film's atoms. Most leave its own site vacant, though an O may move in. Those by way of a second vacancy, which may be far lower, weren't searched. A hop's barrier is r²SCAN's highest saddle over the start, with no zero-point energy or correction for images. Where it has several, those within 0.1 eV of that one were tested too, and some lower ones, as where its prefactor is large. Its rate adds the waiting time over any of them that lengthens the wait by a quarter or more in some method. An untested one may still be the slowest. A rate is along that one way, and counts no time in any minimum but the start. A hop's end may fall further. A single hop may be undone, so these aren't the activation energies of diffusion. A hop is a site's lowest of its sort in r²SCAN, even where the defect would sooner ionise. A site has no value where none of that sort was converged, and may have none where its search suggests a lower one, so those that have one needn't be typical. Nor has it one in a method in which the hop is shallow, with a filled level at its start or a counted saddle over the conduction edge or within 0.3 eV of it. Of a site's hops that end with the same sort of bonds among anions, only the lowest counts, and none does where a lower way was left unjoined. At 14 sites of seven such defects in two compositions, r²SCAN's search was repeated with about twice the starts and paths. Two, of F and Cl in an O's place, found lower starts and hadn't ended. Of the others' 14 lowest barriers, eight stayed within 0.05 eV, and six fell, by 3 to 23%, so a lower hop is often missed. Converged again in cells four times as large, in r²SCAN at the lower cutoff, 13 barriers moved by 0.06 eV (root mean square; 4% of their mean), and one of them by about 20%. Another, which moves 26 atoms, didn't converge there. At the same structures, 94 r²SCAN barriers, none of them O₂'s, differed in VASP by 0.05 eV (root mean square; 4% of their mean), and the oxide ion's by 9%. Against the RPA at the same structures, 131 barriers of F, Cl, N₂ and the oxide ion differed by 8% in r²SCAN, 4% in HSE06, 5% in DD-PBE0 and 14% in HISS (root mean squares, over their mean of 1.3 eV). These defects' prefactors weren't tested, and nor was the harmonic approximation. We know of no measured barrier or rate that is surely this defect's, so these values are unchecked."], "members": [{"member": "cell 1, site 137 (InZn3)", "note": "Its own metals are InZn2. It starts from a lower form than the first search's, into which it settled.", "r²SCAN": 1.79, "HSE06": 1.74, "DD-PBE0": 1.74, "HISS": 1.77, "HSE06, relaxed": 1.72}, {"member": "cell 2, site 145 (In3)", "note": "Its own metals are In5. It starts from a lower form than the first search's, into which it settled.", "r²SCAN": 1.06, "HSE06": 1.02, "DD-PBE0": 1.02, "HISS": 0.93, "HSE06, relaxed": 1.01}, {"member": "cell 4, site 151 (In2Ga)", "note": "Its own metals are InGa. It starts from a lower form than the first search's, into which it settled.", "r²SCAN": 1.74, "HSE06": 1.8, "DD-PBE0": 1.8, "HISS": 1.84, "HSE06, relaxed": 1.8}, {"member": "cell 7, site 121 (In2Ga)", "note": "Its defect led to a lower form of the cell. ", "r²SCAN": 0.65, "HSE06": 0.72, "DD-PBE0": 0.74, "HISS": 0.94, "HSE06, relaxed": 0.72}], "agreement": {"margin": 0.05, "all methods": {"on_each_member's_sign": {"agree": 4, "disagree": 0}, "on_each_pair's_order": {"agree": 4, "disagree": 0, "too_close_to_tell": 2}}, "HSE06 against r²SCAN": {"on_each_member's_sign": {"agree": 4, "disagree": 0}, "on_each_pair's_order": {"agree": 5, "disagree": 0, "too_close_to_tell": 1}, "mean_difference": 0.01, "mean_absolute_difference_as_percent_of_the_mean_size": 4.2, "mean_absolute_difference_in_changes_between_members_as_percent_of_their_mean_size": 11.2}, "DD-PBE0 against r²SCAN": {"on_each_member's_sign": {"agree": 4, "disagree": 0}, "on_each_pair's_order": {"agree": 5, "disagree": 0, "too_close_to_tell": 1}, "mean_difference": 0.015, "mean_absolute_difference_as_percent_of_the_mean_size": 4.6, "mean_absolute_difference_in_changes_between_members_as_percent_of_their_mean_size": 12.7}, "HISS against r²SCAN": {"on_each_member's_sign": {"agree": 4, "disagree": 0}, "on_each_pair's_order": {"agree": 4, "disagree": 0, "too_close_to_tell": 2}, "mean_difference": 0.06, "mean_absolute_difference_as_percent_of_the_mean_size": 10.3, "mean_absolute_difference_in_changes_between_members_as_percent_of_their_mean_size": 33.7}, "HSE06, relaxed against r²SCAN": {"on_each_member's_sign": {"agree": 4, "disagree": 0}, "on_each_pair's_order": {"agree": 5, "disagree": 0, "too_close_to_tell": 1}, "mean_difference": 0.0025, "mean_absolute_difference_as_percent_of_the_mean_size": 4.8, "mean_absolute_difference_in_changes_between_members_as_percent_of_their_mean_size": 12.9}}}, {"quantity": "the formation energy at charge −1, in eV", "methods_and_checks": ["Plane-wave PAW DFT in our DFT code, in periodic amorphous cells of about 72 metal atoms that a learned potential quenched and r²SCAN relaxed. r²SCAN found the structures, and the hybrids are single points there. DD-PBE0 has 1/ε∞ of exact exchange, and HISS is a double range-separated hybrid. Each site is an O that was chosen at random, apart from its cell's others. \"HSE06, relaxed\" is no single point, but has each structure converged again in HSE06. At each charge DFT relaxed starting structures about the site. Where a first round of those gave a form of the wanted sort, with an even number of electrons, a learned potential proposed more. The lowest form of that sort was taken, which needn't be the lowest in the cell. Where hops were searched, it then settled, step by step, into any lower minimum that it reaches with its charge kept, either over less than 0.2 eV or, if that minimum is no hop away, by a way no higher than its lowest hop. The film wasn't annealed about it. At +1 it's the ion Cl⁻ at the chosen O's site, or within 2.5 Å of it. At −1, r²SCAN searched for a form that traps two further electrons on metals, of which one lies within 4.2 Å of that site or of the ion. Where there is none, or the level (+1/−1) lies over the conduction edge, it's a shallow donor as far as this search shows, and any such trap is at most metastable. Its starts had the ion at or beside its site, so that form and level are for an ion that has had no time to diffuse away. Parting into a neutral vacancy and a distant ion is often lower, and is estimated apart, where both were calculated. That adds the vacancy's formation energy to that of the added ion that is its cell's lowest in r²SCAN, with no interaction or barrier. Charge 0 wasn't searched, since all three traps of one electron that we tested gave it to the band in a larger cell. A formation energy has the Fermi level at the same method's conduction edge, counts Cl from ½Cl₂ and O from ½O₂ at rest, and has Kumagai and Oba's correction for a charge's images. A level (q/q′) is the Fermi level at which those charges' lowest forms tie. Unless they say otherwise, levels are counted from the same method's conduction edge in the perfect cell, with its atoms at rest, so a positive one is in the band. The valence edge is that cell's highest filled level, and a level under it means that the holes would rather be in the band. Two charges' forms may lie at different places, and what is calculated from both then includes the energy of that move. A site that has no such form, as one that traps nothing, has no value. At 30 sites of ten such defects in three compositions, r²SCAN's search was repeated with up to twice the starts and other random shakes. Of their 55 forms, 51 kept their energy within 0.05 eV. The other four differed by 0.3 to 0.5 eV (20 to 35% of r²SCAN's mean gap), two each way, so a search can miss a lower form. The two that fell were among the five traps beside F or Cl, so the level (+1/−1) may well be too high, there by 0.15 eV. In cells four times as large, relaxed again in r²SCAN at the lower cutoff and with no new search, 55 formation energies moved by 0.13 eV, and 39 levels by 0.12 (root mean squares; both about 9% of that gap). Those of charged added O, of two holes and of two trapped electrons moved by up to 0.5. At the same structures, 16 r²SCAN levels differed in VASP by 0.04 eV, and 47 formation energies by 0.08 (root mean squares; 3 and 6% of that gap). At 15 sites this defect's formation energy at +1 was higher there, by 0.13 eV (9%) on average, for a reason that we haven't traced. From each method's conduction edge, 27 two-electron levels of added O, and of N, F or Cl in an O's place, lay on average 0.60 eV higher in r²SCAN than in the RPA with G₀W₀'s edge, and 0.42 higher in HSE06 (20 and 14% of G₀W₀'s gap). DD-PBE0's and HISS's differed from the RPA's by 2 and 4% of it (root mean squares). No energy or level of this defect in an amorphous film was compared with a measurement, so those and their trends with composition are unchecked. In crystals, the enthalpies of making ZnCl₂, GaCl₃ and InCl₃ from their metals' oxides and Cl₂, with O₂ given off, were compared with measured ones, at 298 K and with r²SCAN's harmonic modes. HSE06's were 0.06 eV off for each Cl (a root mean square; 25% of these small enthalpies), within our bar of 0.2 eV, r²SCAN's 28%, DD-PBE0's 24% and HISS's 9%. HSE06's changes between metals were off by 12% of the measured changes, within our bar of 50%. None has dispersion, which would lower these open crystals, so errors may cancel there. HSE06's gap of amorphous InGaZnO₄ is 21% under measured ones, and DD-PBE0's and HISS's are 8 to 9% over."], "members": [{"member": "cell 3, site 73 (GaZn3)", "note": "Its own metals are InZn2. One of its forms is shallow in r²SCAN.", "HSE06": 2.78, "DD-PBE0": 2.46, "HISS": 2.84, "HSE06, relaxed": 2.74}, {"member": "cell 4, site 151 (In2Ga)", "note": "Its own metals are In2Zn.", "r²SCAN": 3.1, "HSE06": 3.09, "DD-PBE0": 2.75, "HISS": 2.97, "HSE06, relaxed": 3.06}, {"member": "cell 5, site 76 (Zn4)", "note": "One of its forms is shallow in r²SCAN.", "DD-PBE0": 2.59, "HISS": 2.73, "HSE06, relaxed": 2.85}, {"member": "cell 6, site 130 (InZn2)", "note": "Its own metals are In3Zn2. One of its forms is shallow in r²SCAN.", "HSE06": 3.33, "DD-PBE0": 3.0, "HISS": 3.21, "HSE06, relaxed": 3.29}, {"member": "cell 7, site 121 (In2Ga)", "note": "Its own metals are InZn. Its defect led to a lower form of the cell. One of its forms is shallow in r²SCAN.", "HSE06": 3.86, "DD-PBE0": 3.53, "HISS": 3.81, "HSE06, relaxed": 3.77}]}, {"quantity": "the barrier of the lowest hop found at charge +1 (Cl changes places with an O), in eV", "methods_and_checks": ["Plane-wave PAW DFT in our DFT code, in periodic amorphous cells of about 72 metal atoms that a learned potential quenched and r²SCAN relaxed. r²SCAN found the structures, and the hybrids are single points there. DD-PBE0 has 1/ε∞ of exact exchange, and HISS is a double range-separated hybrid. Each site is an O that was chosen at random, apart from its cell's others. \"HSE06, relaxed\" is no single point, but has each structure converged again in HSE06. At each charge DFT relaxed starting structures about the site. Where a first round of those gave a form of the wanted sort, with an even number of electrons, a learned potential proposed more. The lowest form of that sort was taken, which needn't be the lowest in the cell. Where hops were searched, it then settled, step by step, into any lower minimum that it reaches with its charge kept, either over less than 0.2 eV or, if that minimum is no hop away, by a way no higher than its lowest hop. The film wasn't annealed about it. At +1 it's the ion Cl⁻ at the chosen O's site, or within 2.5 Å of it. At −1, r²SCAN searched for a form that traps two further electrons on metals, of which one lies within 4.2 Å of that site or of the ion. Where there is none, or the level (+1/−1) lies over the conduction edge, it's a shallow donor as far as this search shows, and any such trap is at most metastable. Its starts had the ion at or beside its site, so that form and level are for an ion that has had no time to diffuse away. Parting into a neutral vacancy and a distant ion is often lower, and is estimated apart, where both were calculated. That adds the vacancy's formation energy to that of the added ion that is its cell's lowest in r²SCAN, with no interaction or barrier. Charge 0 wasn't searched, since all three traps of one electron that we tested gave it to the band in a larger cell. A hop moves the defect by over 1.5 Å, or changes which anions are bonded to each other. It keeps its charge all the way, and in r²SCAN has a barrier back of at least 0.15 eV. Ways on which the charge leaves for a band weren't aimed at, and don't count. A move of under 2.5 Å counts only if the ion both loses a metal and gains one. Changing places with an O was hardly searched. A hop may only cross the void that it's in, and leaving that can take several times as much, so the lowest doesn't show how mobile it is. Its hops were aimed at places between the film's atoms. Most leave its own site vacant, though an O may move in. Those by way of a second vacancy, which may be far lower, weren't searched. A hop's barrier is r²SCAN's highest saddle over the start, with no zero-point energy or correction for images. Where it has several, those within 0.1 eV of that one were tested too, and some lower ones, as where its prefactor is large. Its rate adds the waiting time over any of them that lengthens the wait by a quarter or more in some method. An untested one may still be the slowest. A rate is along that one way, and counts no time in any minimum but the start. A hop's end may fall further. A single hop may be undone, so these aren't the activation energies of diffusion. A hop is a site's lowest of its sort in r²SCAN, even where the defect would sooner ionise. A site has no value where none of that sort was converged, and may have none where its search suggests a lower one, so those that have one needn't be typical. Nor has it one in a method in which the hop is shallow, with a filled level at its start or a counted saddle over the conduction edge or within 0.3 eV of it. Of a site's hops that end with the same sort of bonds among anions, only the lowest counts, and none does where a lower way was left unjoined. At 14 sites of seven such defects in two compositions, r²SCAN's search was repeated with about twice the starts and paths. Two, of F and Cl in an O's place, found lower starts and hadn't ended. Of the others' 14 lowest barriers, eight stayed within 0.05 eV, and six fell, by 3 to 23%, so a lower hop is often missed. Converged again in cells four times as large, in r²SCAN at the lower cutoff, 13 barriers moved by 0.06 eV (root mean square; 4% of their mean), and one of them by about 20%. Another, which moves 26 atoms, didn't converge there. At the same structures, 94 r²SCAN barriers, none of them O₂'s, differed in VASP by 0.05 eV (root mean square; 4% of their mean), and the oxide ion's by 9%. Against the RPA at the same structures, 131 barriers of F, Cl, N₂ and the oxide ion differed by 8% in r²SCAN, 4% in HSE06, 5% in DD-PBE0 and 14% in HISS (root mean squares, over their mean of 1.3 eV). These defects' prefactors weren't tested, and nor was the harmonic approximation. We know of no measured barrier or rate that is surely this defect's, so these values are unchecked."], "members": [{"member": "cell 5, site 76 (Zn4)", "r²SCAN": 2.46, "HSE06": 2.35, "DD-PBE0": 2.35, "HISS": 2.28, "HSE06, relaxed": 2.35}, {"member": "cell 6, site 130 (InZn2)", "note": "It starts from a lower form than the first search's, into which it settled.", "r²SCAN": 2.57, "HSE06": 2.56, "DD-PBE0": 2.56, "HISS": 2.57, "HSE06, relaxed": 2.56}], "agreement": {"margin": 0.05, "all methods": {"on_each_member's_sign": {"agree": 2, "disagree": 0}, "on_each_pair's_order": {"agree": 1, "disagree": 0}}, "HSE06 against r²SCAN": {"on_each_member's_sign": {"agree": 2, "disagree": 0}, "on_each_pair's_order": {"agree": 1, "disagree": 0}, "mean_difference": -0.06, "mean_absolute_difference_as_percent_of_the_mean_size": 2.4, "mean_absolute_difference_in_changes_between_members_as_percent_of_their_mean_size": 90.9}, "DD-PBE0 against r²SCAN": {"on_each_member's_sign": {"agree": 2, "disagree": 0}, "on_each_pair's_order": {"agree": 1, "disagree": 0}, "mean_difference": -0.06, "mean_absolute_difference_as_percent_of_the_mean_size": 2.4, "mean_absolute_difference_in_changes_between_members_as_percent_of_their_mean_size": 90.9}, "HISS against r²SCAN": {"on_each_member's_sign": {"agree": 2, "disagree": 0}, "on_each_pair's_order": {"agree": 1, "disagree": 0}, "mean_difference": -0.09, "mean_absolute_difference_as_percent_of_the_mean_size": 3.6, "mean_absolute_difference_in_changes_between_members_as_percent_of_their_mean_size": 163.6}, "HSE06, relaxed against r²SCAN": {"on_each_member's_sign": {"agree": 2, "disagree": 0}, "on_each_pair's_order": {"agree": 1, "disagree": 0}, "mean_difference": -0.06, "mean_absolute_difference_as_percent_of_the_mean_size": 2.4, "mean_absolute_difference_in_changes_between_members_as_percent_of_their_mean_size": 90.9}}}]}